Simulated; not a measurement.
{"formula": "Sc4Si2C", "space_group": "C2/m", "property": "magnetic ground state among collinear orders", "method": {"name": "r²SCAN", "program": "dft", "known_error": "On metals with no moment on V to Ni or in an f shell in our tests, it told rightly whether a magnet has a net moment or is an antiferromagnet in 4 of 7, gave moments to 7 of 18 that have no magnetic order, and made weak magnets' moments several times too large. Its competing phases and elements may have used any of our builds. Put on one zero, their energies agreed within 0.13 meV per atom in nine of ten, but about one magnetic run in fifty ended in another state."}, "notes": ["The moments are spins alone, and a site's is that within a sphere whose radius is about 0.4 of its atom's shortest bond.", "A label such as Sc1 counts that element's sites, in the structure's order.", "The polarisation is averaged over about 0.1 eV."], "caution": "Some of these results are doubtful; see the notes after them.", "values": {"magnetic_order": "ferromagnetic", "kind_of_order_is_decided_in_this_method": false, "net_moment_μB_per_formula_unit": 2.03, "magnetisation_T": 0.19, "site_moments_μB": {"Sc1": 0.2, "Sc2": 0.19, "C": -0.05}, "spin_polarisation_at_fermi_level_percent": 33, "list_of_orders": [{"order": "parallel spins", "energy_meV_per_magnetic_atom": 0}, {"order": "no moments", "energy_meV_per_magnetic_atom": 19.4}]}, "structure": {"cell": {"a": 10.645, "b": 3.646, "c": 7.596, "beta": 123.92}, "sites": [["Sc", "4i", 0.0844, 0, 0.3461], ["Sc", "4i", 0.341, 0, 0.9302], ["Si", "4i", 0.3763, 0, 0.3449], ["C", "2a", 0, 0, 0]], "relaxed_in": "r²SCAN", "starting_structure": "a calculated one from the Alexandria database"}, "ground_state": {"method": "r²SCAN", "program": "dft", "energy_above_hull_meV_per_atom": 96}, "notes_on_the_results": {"notes": ["A rougher run with slight opposed spins ended close enough in energy to parallel spins that those may not be the lowest, so the kind of order isn't decided.", "By their coarse meshes of k-points, the list's energies can be several meV off.", "DFT often gives a metal weak moments that the real one lacks, so this one's may not be real.", "This is the lowest state found from 25 collinear starts. The list's distances and energies, per Sc, are from rougher runs with fewer k-points, on the structure relaxed from parallel spins. With the two compared states relaxed and with the full k-points, the best other state lies 17.7 meV per Sc higher. One rougher run, whose opposed spins are slight within the atomic spheres, ended 6.1 meV per Sc above parallel spins, and isn't counted among the other states. So parallel spins may lead by less or not at all."]}}